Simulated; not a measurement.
{"formula": "Sr3AlP3", "space_group": "Pnma", "property": "refractive index and optical absorption", "method": {"name": "r²SCAN+rVV10 by independent particles, moved to HSE06's gap, without excitons, local fields, phonons or spin–orbit coupling", "program": "dft", "known_error": "In our tests on 54 crystals with direct gaps over 1.2 eV, it missed the refractive index measured below the gap by 3% on average, while Abbe numbers were about a quarter too high, and absorption near the edge was often only half the measured."}, "notes": ["The onsets share the error of HSE06's gap. In our tests on 150 semiconductors to which it gave 1 to 4 eV, HSE06 missed the measured gap by 0.3 eV on average, and was up to about 1 eV too narrow in ionic ones."], "caution": "Some of these results are doubtful; see the notes after them.", "values": {"refractive_index_at_long_wavelengths": 2.74, "electronic_permittivity": 7.5, "refractive_index_at_589_nm": 3.16, "refractive_index_at_589_nm_by_polarisation": {"along a": 3.11, "along b": 3.26, "along c": 3.12}, "birefringence_at_long_wavelengths": 0.052, "birefringence_at_589_nm": 0.157, "abbe_number": null, "onset_of_direct_absorption_at_1_per_μm_eV": 1.85, "onset_above_band_gap_eV": 0.46, "onset_of_direct_absorption_at_10_per_μm_eV": 2.81, "direct_absorption_at_589_nm_per_μm": 1.9, "efficiency_of_an_ideal_solar_cell_0.5_μm_thick_by_direct_absorption_percent": 19.4}, "structure": {"cell": {"a": 12.731, "b": 4.245, "c": 13.507}, "sites": [["Sr", "4c", 0.0798, 0.25, 0.1038], ["Sr", "4c", 0.276, 0.25, 0.2953], ["Sr", "4c", 0.3635, 0.25, -0.0005], ["Al", "4c", 0.0565, 0.25, 0.7049], ["P", "4c", 0.0375, 0.25, 0.3446], ["P", "4c", 0.0887, 0.25, 0.8794], ["P", "4c", 0.2293, 0.25, 0.6286]], "relaxed_in": "r²SCAN+rVV10", "starting_structure": "a guess, made by putting other elements into another crystal's structure, and relaxing or resizing it with learned potentials"}, "ground_state": {"method": "r²SCAN+rVV10", "program": "dft", "energy_above_hull_meV_per_atom": 17, "magnetic_order": "none"}, "notes_on_the_results": {"notes": ["Every transition is moved up by 0.36 eV, which makes the least direct gap 1.39 eV, as in HSE06. That is also its band gap.", "The transition across r²SCAN+rVV10's least direct gap, at Γ, is forbidden or nearly so: its Kane energy 2|p|²/m is under 0.01 eV. The first transition at that point whose mean Kane energy is 1 eV or more lies 0.83 eV higher.", "Direct absorption that is under 1 per μm, but can still matter in a thick piece, begins at the least direct gap of 1.39 eV.", "Some polarisation reaches 1 per μm at 1.73 eV, and at 2.09 eV all of them do, a spread of 0.36 eV. By axis, it is first reached at 2.09 eV along a, 1.73 eV along b and 2.00 eV along c. In between, the strongest absorption falls back to 1.6 per μm, at 1.96 eV.", "Up to 8 eV, the mean ε₂, smoothed by 0.1 eV, has a peak of 11 at 4.4 eV.", "Light of 589 nm lies above the direct gap, so the index there is the real part of a complex one, which we haven't tested and which can change fast with the wavelength. The mean index rises by 0.2440 from 656 to 486 nm, for an Abbe number of 8.9, which doesn't count, since the crystal absorbs at or near those wavelengths.", "Sunlight (AM1.5G) offers 33.3 mA/cm² above the band gap of 1.39 eV, of which a film 500 nm thick on a mirror, with no reflection at its front, absorbs 19.5. With only the radiative loss of a perfect absorber with that gap, a film's efficiency would be 19.4%.", "The remaining notes are on the crystal's structure and ground state.", "The crystal lies 17 meV per atom above another structure of this formula, one built by analogy with a form of Sr₃GaP₃, in space group Cmce.", "At its size, the gap in r²SCAN+rVV10 is typically 20 to 40% too narrow, by our tests, and can be under half the real one."]}, "run_times": {"this_property": ["HSE06 single point with band energies (28 atoms, 12 k-points, bands at 2 k-points): 28 s on 32 vCPUs (AMD EPYC).", "r²SCAN+rVV10 single point with independent-particle optics (28 atoms, 24 k-points, 287 bands, k·p interpolation between the k-points): 3.7 min on 4 vCPUs (AMD EPYC).", "r²SCAN+rVV10 single point with independent-particle optics (28 atoms, 24 k-points, 1 k-point for the optics, 102 empty bands): 15 s on 16 vCPUs (AMD EPYC).", "Together these used 34 vCPU-minutes."]}}